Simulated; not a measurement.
{"formula": "Ba3Al(BO3)3", "space_group": "R-3", "property": "point defect", "of": {"defect": "B on Al's site", "site_is_one_of": [["Al", "3a", 0, 0, 0], ["Al", "3b", 0, 0, 0.5]]}, "method": {"name": "HSE06 supercell at one k-point, with the atoms held where r²SCAN left them after a search in PBEsol, and corrected for its size", "program": "VASP 6.6.1, with our DFT code for the band gap and the permittivities, and pydefect 0.10.1 for the correction"}, "notes": ["Charges from +2 to −4 were calculated, in a supercell of 128 atoms whose images lie 12.6 Å apart. There, at one mean-value k-point, away from Γ, VASP relaxed 26 defect structures with PBEsol, and then, with r²SCAN, the best at each charge that the defect held. A relaxation stops, often at its first step in the second functional, once it is predicted to gain under 4 meV more in the first or 8 meV in the second, and that gain is counted. One that runs out of steps may have up to 50 meV left. The size correction (after Kumagai and Oba) uses a static permittivity of 10.1 to 10.5 by axis.", "An electron that might trap itself beside it wasn't sought. This B has no valence electron left to give once the defect's charge is 0, so at +2 the further holes are on the host's atoms. Only the nearest neighbours are listed, so longer bonds may be left out.", "The remaining notes are on the crystal's structure and ground state.", "The gap in r²SCAN is typically 20 to 30% too narrow, by our tests."], "caution": "Some of these results are doubtful; see the notes after them.", "values": {"host_band_gap_eV": 6.34, "stable_charges": null, "transition_levels": [{"charges": "+2/+1", "above_valence_band_eV": null, "below_conduction_band_eV": null}, {"charges": "+1/0", "above_valence_band_eV": null, "below_conduction_band_eV": null}, {"charges": "0/-1", "above_valence_band_eV": 5.31, "below_conduction_band_eV": 1.04}, {"charges": "-1/-2", "above_valence_band_eV": 5.42, "below_conduction_band_eV": 0.92}, {"charges": "-2/-3", "above_valence_band_eV": 6.01, "below_conduction_band_eV": 0.33}]}, "structure": {"cell": {"a": 12.593, "c": 9.005}, "sites": [["Ba", "18f", 0.0377, 0.4717, 0.3012], ["Al", "3a", 0, 0, 0], ["Al", "3b", 0, 0, 0.5], ["B", "18f", 0.051, 0.173, 0.2333], ["O", "18f", 0.0153, 0.2562, 0.1935], ["O", "18f", 0.0268, 0.8914, 0.1315], ["O", "18f", 0.044, 0.1422, 0.3821]], "relaxed_in": "r²SCAN", "starting_structure": "a guess, made by putting other elements into another crystal's structure, and relaxing or resizing it with learned potentials"}, "ground_state": {"method": "r²SCAN", "program": "our DFT code", "energy_above_hull_meV_per_atom": 2, "magnetic_order": "none"}, "notes_on_the_results": {"notes": ["VASP then ran HSE06 on seven of the defect's structures and on the perfect cell, with the atoms held. Those are the states that were stable in r²SCAN or might become so, and the hybrid hasn't tested any other charge. The valence-band top is the perfect cell's highest level, moved by r²SCAN's step from its k-point to the true top, and the gap of 6.3 eV is HSE06's by our DFT code.", "The study in r²SCAN has these doubts. At a charge of +1, but for the move of the valence-band top to HSE06's, holes are bound hardly more deeply than in the perfect crystal, if at all, and may lie on the host. So that charge isn't counted. Whether a charge more positive than 0 is stable isn't known, since that turns on an energy that this method can't give. The hybrid ran only on its structures, so a level beside a charge of +1 isn't settled here either.", "As the Fermi level rises through the gap, the defect's charge seems to go from +2 to +1, then 0, then −1, then −2, then −3. (+2/+1) isn't settled, and came out 0.80 eV above the valence-band top and 5.54 eV below the conduction-band bottom. (+1/0) isn't settled, and came out 0.86 eV above the valence-band top and 5.49 eV below the conduction-band bottom. (0/−1) lies 5.31 eV above the valence-band top and 1.04 eV below the conduction-band bottom. (−1/−2) lies 5.42 eV above the valence-band top and 0.92 eV below the conduction-band bottom. (−2/−3) lies 6.01 eV above the valence-band top and 0.33 eV below the conduction-band bottom.", "Counting from the valence-band top, the study from r²SCAN's energies, in the same gap, has (+2/+1) at 0.52 eV; (+1/0) at 0.96 eV; (0/−1) at 5.25 eV; (−1/−2) at 5.47 eV; (−2/−3) at 5.95 eV. Not all of that study's levels are settled.", "At a charge of 0, it has 3 O at 1.38 to 1.40 Å, where Al had 6 O at 1.96 Å (of which 3 O are now 2.96 to 3.21 Å away), and lies 0.9 Å off the site. At a charge of −1, with one unpaired electron and 57% of the atoms' spin on one B and one Ba, it has 3 O at 1.37 to 1.40 Å, where Al had 6 O at 1.96 Å (of which 3 O are now 3.01 to 3.27 Å away), and lies 1.0 Å off the site. At a charge of +1, with one unpaired electron and 86% of the atoms' spin on two O, it has 4 O at 1.45 to 1.54 Å, where Al had 6 O at 1.96 Å (of which 2 O are now 2.86 to 3.16 Å away), and lies 0.8 Å off the site, and one B atom has moved 1.0 Å towards the defect's site. At a charge of −2, it has 3 O at 1.31 to 1.48 Å, where Al had 6 O at 1.96 Å (of which 3 O are now 3.18 to 3.28 Å away), and lies 1.1 Å off the site, and one B atom has moved 1.0 Å away from the defect's site. At a charge of +2, it has 4 O at 1.46 to 1.51 Å, where Al had 6 O at 1.96 Å (of which 2 O are now 2.44 to 3.17 Å away), and lies 0.8 Å off the site, and one O atom has moved 1.3 Å towards the defect's site, and two O have formed a bond of 1.48 Å.", "At a charge of +2, HSE06 leaves a force of 0.9 eV/Å, net of any in the perfect cell, on an atom, so that state might gain up to some tenths of an eV by relaxing.", "It didn't settle on every site, so a lower one may have been missed.", "The charge −1 is stable by only 0.06 eV, which is within this method's error, so it may not be stable at all. In the study in r²SCAN, the last electron at a charge of −2 and −3 is bound hardly more deeply, if at all, than one that traps itself in the perfect crystal, which gains 0.78 eV with its self-interaction avoided. So it may belong or pass to the host, and those charges may not be stable. HSE06 often makes so wide a gap too narrow, by a few tenths of an eV or, in the widest, by over 2 eV, so levels may lie further from one edge or both than is given, and one just inside the true gap may be missed."], "on_the_method": {"known_error": "This sort of defect wasn't checked systematically, but donors' levels deeper than 0.1 eV were 0.3 eV from measured ones on average, and anion vacancies' 0.5 eV."}}, "run_times": {"this_property": ["Our DFT code, r²SCAN single point (32 atoms, 3×3×3 k-mesh): 16 s on 4 vCPUs (AMD EPYC).", "Our DFT code, HSE06 single point with band energies (32 atoms, 3×3×3 k-mesh, bands at 1 k-point): 84 s on 16 vCPUs (AMD EPYC).", "Our DFT code, r²SCAN single point with band energies (32 atoms, 54 k-points, bands at 4 k-points): 10 s on 16 vCPUs (AMD EPYC).", "Our DFT code, r²SCAN DFPT Γ-point phonons, permittivity and Born charges with their ground state (32 atoms, 3×3×3 k-mesh, further k-points of its own for the field's response): 43 s on 16 vCPUs (AMD EPYC).", "pydefect, finite-size charge corrections, 36 runs: 2 to 3 s each on 4 vCPUs, summing to 75 s.", "Its runs, timed or not, include those on the perfect crystal, and the semilocal search for the defect's structures."]}}